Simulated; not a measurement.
{"formula": "VHSeS", "space_group": "R3m", "property": "refractive index and optical absorption", "method": {"name": "r²SCAN+rVV10 by independent particles, moved to HSE06's gap, without excitons, local fields, phonons or spin–orbit coupling", "program": "dft", "known_error": "In our tests on 54 crystals with direct gaps over 1.2 eV, it missed the refractive index measured below the gap by 3% on average, while Abbe numbers were about a quarter too high, and absorption near the edge was often only half the measured."}, "notes": ["Local fields would lower the index and the absorption most for light polarised perpendicular to its layers. In our tests on four layered semiconductors, that index less the one within the layers was 0.2 to 0.6 too high, so a large birefringence may be half the real one, and a small one many times too small or of the wrong sign.", "The onsets share the error of HSE06's gap. We have no test on such crystals, and in our tests on other compounds of early transition metals HSE06 was usually wider than the measured gap, mostly an edge of absorption, by 0.4 to 1.0 eV.", "Coordinates of k are in the reciprocal axes of the conventional cell."], "caution": "The crystal's structure or ground state is in some doubt; see the notes after the results.", "values": {"refractive_index_at_long_wavelengths": 3.52, "electronic_permittivity": 12.4, "refractive_index_at_589_nm": 4.18, "refractive_index_at_589_nm_by_polarisation": {"across c": 4.45, "along c": 3.56}, "birefringence_at_long_wavelengths": 0.542, "birefringence_at_589_nm": 0.892, "abbe_number": null, "onset_of_direct_absorption_at_1_per_μm_eV": 2.41, "onset_above_band_gap_eV": 0.99, "onset_of_direct_absorption_at_10_per_μm_eV": 2.61, "direct_absorption_at_589_nm_per_μm": 0, "efficiency_of_an_ideal_solar_cell_0.5_μm_thick_by_direct_absorption_percent": 7.3}, "structure": {"cell": {"a": 3.188, "c": 19.303}, "sites": [["V", "3a", 0, 0, 0], ["H", "3a", 0, 0, 0.3365], ["Se", "3a", 0, 0, 0.7555], ["S", "3a", 0, 0, 0.5875]], "relaxed_in": "r²SCAN+rVV10", "starting_structure": "a calculated one from the Alexandria database"}, "ground_state": {"method": "r²SCAN+rVV10", "program": "dft", "energy_above_hull_meV_per_atom": 88, "magnetic_order": "none"}, "notes_on_the_results": {"notes": ["Every transition is moved up by 0.61 eV, which makes the least direct gap 2.41 eV, as in HSE06. The band gap in HSE06 is 1.41 eV, and without phonons nothing is absorbed between the two.", "The transition across r²SCAN+rVV10's least direct gap, at a point near k = (0.18, 0.18, 0), is weak: its Kane energy 2|p|²/m is 0.82 eV, as a mean over polarisations (0.85 across c and 0.74 along c). The first transition at that point whose mean Kane energy is 1 eV or more lies 0.53 eV higher.", "Up to 9 eV, the mean ε₂, smoothed by 0.1 eV, has peaks of 25 at 3.2 eV and 21 at 3.9 eV.", "The mean index rises by 0.9641 from 656 to 486 nm, for an Abbe number of 3.3, which doesn't count, since the crystal absorbs at or near those wavelengths.", "Sunlight (AM1.5G) offers 32.3 mA/cm² above the band gap of 1.41 eV, of which a film 500 nm thick on a mirror, with no reflection at its front, absorbs 7.3 by direct transitions. With only the radiative loss of a perfect absorber with that gap, a film's efficiency would be 7.3%. With so indirect a gap a real film also absorbs with a phonon's help, as silicon does, and could be far more efficient.", "The remaining notes are on the crystal's structure and ground state.", "At its size, the gap in r²SCAN+rVV10 is typically 20 to 40% too narrow, by our tests, and can be under half the real one."]}, "run_times": {"this_property": ["HSE06 single point with band energies (4 atoms, 432 k-points, bands at 7 k-points): 35 s on 16 vCPUs (AMD EPYC).", "HSE06 single point (4 atoms, 432 k-points): 15 s on 16 vCPUs (Intel Xeon).", "r²SCAN+rVV10 single point with independent-particle optics (4 atoms, 722 k-points, 361-point k-mesh for the optics, 36 bands, k·p interpolation between the k-points): 24 s on 4 vCPUs (Intel Xeon).", "r²SCAN+rVV10 single point with independent-particle optics (4 atoms, 722 k-points, 1 k-point for the optics, 12 empty bands): 24 s on 4 vCPUs (Intel Xeon).", "Together these used 17 vCPU-minutes."]}}